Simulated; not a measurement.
{"formula": "Fr3FeBr5", "space_group": "Ibam", "property": "relaxed structure and formation energy", "method": {"name": "r²SCAN+U+rVV10 (U = 2.5 eV on Fe)", "program": "dft", "known_error": "On oxides and halides with a U in our tests, it missed measured formation enthalpies by 0.03 eV per atom and volumes by 2% on average."}, "notes": ["DFT took every step of the relaxation. No distortion of lower symmetry was looked for, except any that an order of spins or orbitals brings, so the crystal may be unstable against one.", "The values with spin–orbit coupling rest on a further run, with no atom moved and the spins started along c. All the others leave it out.", "The hull is built from a list of measured and predicted phases of these elements, in the same method. Most of those were relaxed by a learned potential and then loosely by DFT, which in a few left the potential's cell as it was.", "The energies of the metals with a U, and of O₂, F₂ and Cl₂, each have a shift that is fitted to measured formation enthalpies.", "A label such as Fr1 counts that element's sites, in the structure's order.", "The formation energy is relative to bcc Fr (a calculated form, as the solid has never been made), Fe's fitted energy and solid Br₂.", "Our list of phases has no other structure of this formula, so none was compared.", "Nearly all the compounds of Fr from which the hull is built are copies of like elements' compounds, so a missing competing phase is likelier than usual.", "Francium has no stable isotope, so this crystal is radioactive.", "In our tests on five chlorides and bromides, the gap in r²SCAN with a U was up to 1.5 eV too narrow.", "r²SCAN+U+rVV10 can choose the wrong magnetic order, or give one to a crystal that really has none.", "With a U, an order of the d orbitals can distort a crystal far more than it really does."], "caution": "Some of these results are doubtful; see the notes after them.", "structure": {"cell": {"a": 9.622, "b": 9.698, "c": 15.349}, "sites": [["Fr", "4a", 0, 0, 0.25], ["Fr", "8j", 0.1573, 0.3431, 0], ["Fe", "4b", 0.5, 0, 0.25], ["Br", "4c", 0, 0, 0], ["Br", "16k", 0.1447, 0.3518, 0.3424]], "relaxed_in": "r²SCAN+U+rVV10 (U = 2.5 eV on Fe)", "before_relaxation": {"source": "a guess, made by putting other elements into another crystal's structure, with its cell estimated from like compounds, by learned potentials and a fit to DFT's volumes", "space_group": "I4/mcm", "cell": {"a": 9.808, "c": 15.49}, "sites": [["Fr", "4a", 0, 0, 0.25], ["Fr", "8h", 0.1587, 0.6587, 0], ["Fe", "4b", 0, 0.5, 0.25], ["Br", "4c", 0, 0, 0], ["Br", "16l", 0.1442, 0.6442, 0.3428]]}}, "values": {"formation_energy_eV_per_atom": -1.632, "energy_above_hull_meV_per_atom": 14, "band_gap_eV": 2.82, "gap_is_direct": true, "least_direct_gap_eV": 2.82, "density_g_per_cm3": 5.21, "volume_Å3_per_atom": 39.79, "magnetic_order": "ferromagnetic", "kind_of_order_is_decided_in_this_method": false, "net_moment_μB_per_formula_unit": 4.0, "formation_energy_with_spin_orbit_eV_per_atom": -1.63, "band_gap_with_spin_orbit_eV": 2.8, "dimensions_of_bonding": 3, "is_polar": false, "nearest_neighbours_Å": {"Fe–Br": 2.45, "Fr–Br": 3.61}, "neighbours": {"Fr1": "10 Br (2 at 3.84, 4 at 3.95 and 4 at 3.97 Å)", "Fr2": "8 Br at 3.61 to 3.82 Å", "Fe": "4 Br at 2.45 Å [FeBr₄ tetrahedron]", "Br1": "6 Fr (2 at 3.63, 2 at 3.66 and 2 at 3.84 Å)", "Br2": "1 Fe at 2.45 Å and 5 Fr at 3.61 to 3.97 Å"}, "lowest_mixture_of_other_formulas": [{"formula": "FrFeBr3", "space_group": "C2/c", "share_of_atoms": 0.556, "formation_energy_eV_per_atom": -1.369, "structure_is_by_analogy": true}, {"formula": "FrBr", "space_group": "Pm-3m", "share_of_atoms": 0.444, "formation_energy_eV_per_atom": -1.992, "structure_is_by_analogy": true}], "energy_above_that_mixture_meV_per_atom": 14}, "notes_on_the_results": {"notes": ["The lowest orders that were compared lie within 1 meV per magnetic atom of each other, so in this method the crystal would order only below about 10 K, if at all, unless other pairs of spins couple more strongly.", "The crystal's structure is within 0.1 Å of space group I4/mcm.", "The crystal's relaxation began in space group I4/mcm with 18 atoms in the primitive cell, and didn't keep that symmetry.", "The magnetic order is undecided, since the lowest states are too close to rank with confidence.", "The gap depends on the order: in r²SCAN+U+rVV10 and on the same k-points, another state, with opposed spins and no net moment, has a gap that is 0.08 eV wider.", "Occupations of the d shells' natural orbitals, out of 1 for each spin, with U = 2.5 eV on Fe: Fe, majority 1.00 × 5 and minority 0.99, 0.10 × 2, 0.07, 0.05.", "The electrons with a U may settle in several states, and this is the lowest that a search found in this cell. The orbitals with a U have less symmetry than the starting structure, and the atoms were free to follow.", "The band gap is direct, at Γ. Both edges of the gap belong to the minority spin."]}, "run_times": {"relaxation_and_ground_state": ["r²SCAN+U+rVV10 single point, 10 runs (18 atoms): from 37 s (8 k-points, spin-polarised, light settings) to 5.7 min (16 k-points, spin-polarised) on 4 vCPUs, summing to 30 min.", "r²SCAN+U+rVV10 single point, 6 runs (spin-polarised, light settings): from 39 s (18 atoms, 32 k-points) to 70 s (36 atoms, 8 k-points) on 16 vCPUs, summing to 5.2 min.", "r²SCAN+U+rVV10 search for the lowest filling of the orbitals, 3 runs (18 atoms, 9 k-points, spin-polarised, light settings): 1.9 to 22 min each on 4 vCPUs (Intel Xeon), summing to 43 min.", "r²SCAN+U+rVV10 relaxation, 5 runs (18 atoms, spin-polarised): from 1.7 min (16 k-points, 2 steps) to 9.8 min (16 k-points, 9 steps) on 16 vCPUs (Intel Xeon), summing to 22 min.", "r²SCAN+U+rVV10 single point with band energies, 3 runs (18 atoms, spin-polarised): from 71 s (2×2×2 k-mesh, bands at 10 k-points) to 2.3 min (72 k-points, bands at 37 k-points) on 16 vCPUs (Intel Xeon), summing to 4.9 min.", "r²SCAN+U+rVV10+SOC single point with band energies (18 atoms, 2×2×2 k-mesh, bands at 10 k-points): 8.2 min on 16 vCPUs (Intel Xeon).", "Together these used 16 vCPU-hours."]}}